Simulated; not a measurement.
{"formula": "AlV2Se4", "space_group": "Fd-3m", "property": "electric field gradients and quadrupole couplings", "method": {"name": "r²SCAN", "program": "dft", "known_error": "In our tests on 74 crystals, none a known magnet or with a U, 83 quadrupole couplings lay typically 10% from the measured ones, but small ones can be far off, and in four salts with nearly degenerate d orbitals Fe's Mössbauer splittings were mostly 1.6 to 3 times too large."}, "notes": ["The gradients are for atoms at rest. Vzz is the tensor's principal value of largest size. A coupling is the size of eQVzz/h, for the isotope's tabulated quadrupole moment Q (Stone, IAEA, INDC(NDS)-0833, 2021).", "The gradients are those of the magnetic state, whose order, uneven filling of the orbitals or slight distortion can give a site a gradient or an asymmetry that the structure's symmetry forbids. Where it makes a site's atoms differ, the largest is given. An NQR line leaves out the hyperfine field of that order, which would split it.", "The remaining notes are on the crystal's structure and ground state.", "Without a U, r²SCAN can turn an insulating sulfide or selenide with moments into a metal, as r²SCAN did GaV₄S₈ in our tests, though most such metals had no gap in HSE06 either.", "r²SCAN can give a metal moments that are too large, or that the real one lacks, and can choose the wrong order."], "caution": "Some of these results are doubtful; see the notes after them.", "structure": {"origin_choice": 2, "cell": {"a": 10.608}, "sites": [["Al", "8a", 0.125, 0.125, 0.125], ["V", "16d", 0.5, 0.5, 0.5], ["Se", "32e", 0.2557, 0.2557, 0.2557]], "relaxed_in": "r²SCAN", "starting_structure": "a calculated one from the Alexandria database"}, "values": {"sites": {"Al": {"Vzz_1e21_V_per_m2": 0.03}, "V": {"Vzz_1e21_V_per_m2": -1.02, "asymmetry": 0.25, "Vzz_axis": "at 48° to its shortest bond (to Se)", "isotope": "51V", "quadrupole_coupling_size_MHz": 1.29, "highest_NQR_line_MHz": 0.274}, "Se": {"Vzz_1e21_V_per_m2": 13.2, "asymmetry": 0.11}}}, "ground_state": {"method": "r²SCAN", "program": "dft", "energy_above_hull_meV_per_atom": 31, "magnetic_order": "antiferromagnetic"}, "notes_on_the_results": {"notes": ["At V, a coarser mesh of k-points changes the gradient by 16%.", "By Löwdin's projections, V's d orbitals hold 3.71 electrons, and dxy + dx²−y² − (dxz + dyz)/2 − dz² is −0.08, with z along the axis of Vzz. These counts move charge from anions to cations, so they compare only between sites with like neighbours, and to about 0.03 electron. A positive imbalance makes Vzz more positive, but uneven p orbitals, which aren't counted, often outweigh it.", "At Al and Se, a coarser mesh of k-points may change the gradient by up to a quarter, or by 0.04 × 10²¹ V/m² where it is small.", "At Al the asymmetry comes out as 0.17, and 27Al's coupling and highest NQR line as 0.113 and 0.034 MHz. Only Vzz is given as a value, and it shows only that the gradient is near zero, since in a metal so small a one may be mostly the k-mesh's noise."]}, "run_times": {"this_property": ["r²SCAN single point with electric field gradients, 2 runs (28 atoms, spin-polarised): 59 s (96 k-points) and 97 s (245 k-points) on 16 vCPUs.", "r²SCAN single point (28 atoms, 216 k-points, spin-polarised): 3.5 min on 16 vCPUs (Intel Xeon).", "Together these used 97 vCPU-minutes."]}}